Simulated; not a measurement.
{"formula": "CeCuSe2", "space_group": "P2_1/c", "property": "electric field gradients and quadrupole couplings", "method": {"name": "r²SCAN", "program": "dft", "known_error": "In our tests on 74 crystals, none a known magnet or with a U, 83 quadrupole couplings lay typically 10% from the measured ones, but small ones can be far off, and in four salts with nearly degenerate d orbitals Fe's Mössbauer splittings were mostly 1.6 to 3 times too large."}, "notes": ["The gradients are for atoms at rest. Vzz is the tensor's principal value of largest size. A coupling is the size of eQVzz/h, for the isotope's tabulated quadrupole moment Q (Stone, IAEA, INDC(NDS)-0833, 2021). A site's number counts its element's sites in the structure's order.", "Spin–orbit coupling is left out, which can move the gradients at and beside Ce. In our tests it moved some heavy elements' by next to nothing, and Bi's in Bi₂Se₃ by over half.", "The gradients are those of the magnetic state, whose order, uneven filling of the orbitals or slight distortion can give a site a gradient or an asymmetry that the structure's symmetry forbids. Where it makes a site's atoms differ, the largest is given. An NQR line leaves out the hyperfine field of that order, which would split it.", "The remaining notes are on the crystal's structure and ground state.", "r²SCAN leaves the 4f electron of trivalent Ce at the Fermi level, which can make an insulator a metal. A partly filled 4f shell has several states in r²SCAN, and a calculation can end in one that is up to 0.1 eV per atom above the lowest.", "Beside the open 4f shell of trivalent Ce, Eu or Yb, the gap in r²SCAN usually opens at the 4f levels, and was 4 to 8 times too narrow in our tests on five oxides.", "r²SCAN can choose the wrong magnetic order, or give one to a crystal that really has none."], "caution": "The crystal's structure or ground state is in some doubt; see the notes after the results.", "values": {"sites": {"Ce": {"Vzz_1e21_V_per_m2": null}, "Cu": {"Vzz_1e21_V_per_m2": 1.64, "asymmetry": 0.1, "Vzz_axis": "at 86° to its shortest bond (to Se)", "isotope": "63Cu", "quadrupole_coupling_size_MHz": 8.74, "highest_NQR_line_MHz": 4.38}, "Se1": {"Vzz_1e21_V_per_m2": 9.94, "asymmetry": 0.53}, "Se2": {"Vzz_1e21_V_per_m2": 17.4, "asymmetry": 0.36}}}, "structure": {"cell": {"a": 6.808, "b": 7.519, "c": 7.197, "beta": 97.25}, "sites": [["Ce", "4e", 0.1922, 0.0497, 0.3025], ["Cu", "4e", 0.4306, 0.6574, 0.4531], ["Se", "4e", 0.0883, 0.7244, 0.4979], ["Se", "4e", 0.4082, 0.1144, 0.721]], "relaxed_in": "r²SCAN", "starting_structure": "a measured one from the Crystallography Open Database"}, "ground_state": {"method": "r²SCAN", "program": "dft", "energy_above_hull_meV_per_atom": 0, "magnetic_order": "ferromagnetic", "kind_of_order_is_decided_in_this_method": false}, "notes_on_the_results": {"notes": ["In 10²¹ V/m², Vzz comes out as −6.25 (asymmetry 0.56) at Ce. That isn't given as a value, since the f shell may be partly filled, and this calculation can't be relied on for which of its orbitals are filled.", "Among the atoms of Cu, Vzz lies along 2 different directions.", "By Löwdin's projections, Cu's d orbitals hold 9.80 electrons, and dxy + dx²−y² − (dxz + dyz)/2 − dz² is −0.02, with z along the axis of Vzz. These counts move charge from anions to cations, so they compare only between sites with like neighbours, and to about 0.03 electron. A positive imbalance makes Vzz more positive, but uneven p orbitals, which aren't counted, often outweigh it.", "The remaining notes are on the crystal's structure and ground state.", "The magnetic order is undecided, since the lowest states are too close to rank with confidence.", "The gap depends on the order: in r²SCAN and on the same k-points, another state, with opposed spins and no net moment, has a gap that is 0.12 eV wider."]}, "run_times": {"this_property": ["r²SCAN single point with electric field gradients (16 atoms, 120 k-points, spin-polarised): 20 min on 16 vCPUs (AMD EPYC).", "r²SCAN single point (16 atoms, 120 k-points, spin-polarised): 13 min on 16 vCPUs (AMD EPYC).", "Together these used 8.8 vCPU-hours."]}}